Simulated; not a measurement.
{"formula": "C28H26N2Te2", "space_group": "P-1", "property": "relaxed structure and formation energy", "method": {"name": "r²SCAN+rVV10", "program": "dft", "known_error": "On molecular and organic crystals with hydrogen in our tests, none with a Hubbard U, it put 14 formation energies 0.1 eV per atom below their measured enthalpies, and made volumes 5% too small, on average. Its competing phases and elements may have used any of our builds. Put on one zero, their energies agreed within 0.13 meV per atom in nine of ten, but about one magnetic run in fifty ended in another state."}, "notes": ["The values with spin–orbit coupling rest on a further run, with no atom moved. All the others leave it out.", "The hull is built from a list of measured and predicted phases of these elements, in the same method. Most of those were relaxed by a learned potential and then loosely by DFT, which in a few left the potential's cell as it was.", "The formation energy leaves out zero-point energy, which matters with so much hydrogen.", "The cohesive energy is relative to free atoms, and not to free molecules.", "An organic compound can lie far above the hull and still keep, since its bonds change only over high barriers.", "The groups are judged by their atoms' distances, and leave out bonds to metals.", "A label such as C1 counts that element's sites, in the structure's order.", "The formation energy is relative to graphite, H₂ molecules, N₂ molecules and trigonal Te.", "Our list of phases has no other structure of this formula, so none was compared."], "caution": "Some of these results are doubtful; see the notes after them.", "values": {"formation_energy_eV_per_atom": 0.037, "energy_above_hull_meV_per_atom": 199, "cohesive_energy_eV_per_atom": 4.98, "band_gap_eV": 1.42, "gap_is_direct": true, "least_direct_gap_eV": 1.42, "density_g_per_cm3": 1.83, "volume_Å3_per_atom": 10.08, "magnetic_order": "none", "formation_energy_with_spin_orbit_eV_per_atom": 0.038, "band_gap_with_spin_orbit_eV": 1.42, "least_direct_gap_with_spin_orbit_eV": 1.42, "covalent_groups_of_non_metals_per_formula_unit": {"C28H26N2Te2": 1}, "dimensions_of_bonding": 0, "is_polar": false, "nearest_neighbours_Å": {"C–H": 1.08, "N–N": 1.27, "C–C": 1.38, "C–N": 1.39, "C–Te": 2.1}, "neighbours": {"C1 and C8": "3 H at 1.09 to 1.10 Å and 1 C at 1.50 Å", "C2": "1 N at 1.39 Å and 2 C at 1.40 and 1.41 Å", "C3 and C11": "3 C at 1.39 to 1.50 Å", "C4 and C10": "2 C at 1.39 to 1.41 Å (118 to 119° apart) and 1 Te at 2.10 to 2.16 Å", "C5, C6, C7, C9, C12, C13 and C14": "1 H at 1.08 to 1.09 Å and 2 C at 1.38 to 1.40 Å (C–C–C 119 to 122°)", "H1, H2, H3, H4, H5, H6, H7, H8, H9, H10, H11, H12 and H13": "1 C at 1.08 to 1.10 Å", "N": "1 N at 1.27 Å and 1 C at 1.39 Å (N–N–C 115°)", "Te": "2 C at 2.10 and 2.16 Å (95° apart)"}, "lowest_mixture_of_other_formulas": [{"formula": "CH4", "space_group": "I-43m", "share_of_atoms": 0.431, "formation_energy_eV_per_atom": -0.258, "structure_is_from": "the Materials Project"}, {"formula": "C", "share_of_atoms": 0.397}, {"formula": "NH3", "space_group": "P2_13", "share_of_atoms": 0.138, "formation_energy_eV_per_atom": -0.365, "structure_is_from": "the Materials Project"}, {"formula": "Te", "share_of_atoms": 0.035}], "energy_above_that_mixture_meV_per_atom": 199}, "structure": {"cell": {"a": 5.853, "b": 7.662, "c": 13.825, "alpha": 100.36, "beta": 90.21, "gamma": 106.13}, "sites": [["C", "2i", 0.011, 0.036, 0.1906], ["C", "2i", 0.204, 0.3851, 0.4481], ["C", "2i", 0.2341, 0.0932, 0.8361], ["C", "2i", 0.2853, 0.4688, 0.3668], ["C", "2i", 0.2947, 0.245, 0.4708], ["C", "2i", 0.2998, 0.6807, 0.1155], ["C", "2i", 0.3241, 0.1481, 0.9341], ["C", "2i", 0.3499, 0.6823, 0.9351], ["C", "2i", 0.3819, 0.1551, 0.7631], ["C", "2i", 0.3851, 0.7327, 0.2136], ["C", "2i", 0.4444, 0.7396, 0.0404], ["C", "2i", 0.4608, 0.4122, 0.3126], ["C", "2i", 0.4483, 0.7243, 0.6632], ["C", "2i", 0.467, 0.1901, 0.4156], ["H", "2i", 0.0213, 0.1744, 0.1768], ["H", "2i", 0.0614, 0.0514, 0.2684], ["H", "2i", 0.1455, -0.0122, 0.1477], ["H", "2i", 0.1175, 0.5963, 0.0964], ["H", "2i", 0.1713, 0.6985, 0.9276], ["H", "2i", 0.2122, 0.0996, 0.9919], ["H", "2i", 0.2273, 0.1834, 0.5335], ["H", "2i", 0.314, 0.1117, 0.6868], ["H", "2i", 0.3095, 0.7634, 0.7061], ["H", "2i", 0.3369, 0.5364, 0.9074], ["H", "2i", 0.4644, 0.7646, 0.8879], ["H", "2i", 0.4624, 0.9167, 0.5656], ["H", "2i", 0.4704, 0.5228, 0.7487], ["N", "2i", 0.0425, 0.4385, 0.5117], ["Te", "2i", 0.1462, 0.6741, 0.3296]], "relaxed_in": "r²SCAN+rVV10", "before_relaxation": {"source": "a measured one from the Crystallography Open Database", "space_group": "P-1", "cell": {"a": 5.899, "b": 7.935, "c": 13.903, "alpha": 97.76, "beta": 91.49, "gamma": 106.15}, "sites": [["C", "2i", 0.0064, 0.0518, 0.1924], ["C", "2i", 0.2041, 0.3941, 0.4468], ["C", "2i", 0.2364, 0.0771, 0.8328], ["C", "2i", 0.2843, 0.4833, 0.3672], ["C", "2i", 0.29, 0.2554, 0.4684], ["C", "2i", 0.3066, 0.6937, 0.1206], ["C", "2i", 0.3214, 0.1394, 0.9296], ["C", "2i", 0.3633, 0.6804, 0.9406], ["C", "2i", 0.3843, 0.1338, 0.76], ["C", "2i", 0.3881, 0.7528, 0.218], ["C", "2i", 0.4514, 0.7463, 0.0456], ["C", "2i", 0.4564, 0.4296, 0.3132], ["C", "2i", 0.4579, 0.7062, 0.6638], ["C", "2i", 0.4588, 0.2044, 0.4133], ["H", "2i", 0.0094, 0.1659, 0.172], ["H", "2i", 0.0429, 0.0687, 0.2628], ["H", "2i", 0.1244, 0.0045, 0.1586], ["H", "2i", 0.1511, 0.6169, 0.1052], ["H", "2i", 0.1978, 0.6802, 0.932], ["H", "2i", 0.2218, 0.1029, 0.98], ["H", "2i", 0.2322, 0.1954, 0.5213], ["H", "2i", 0.3288, 0.0941, 0.6938], ["H", "2i", 0.3402, 0.739, 0.7012], ["H", "2i", 0.3754, 0.5597, 0.9227], ["H", "2i", 0.4595, 0.7587, 0.899], ["H", "2i", 0.4833, 0.8903, 0.572], ["H", "2i", 0.485, 0.5121, 0.7403], ["N", "2i", 0.0408, 0.4388, 0.5107], ["Te", "2i", 0.1549, 0.6907, 0.332]]}}, "measured": ["Measured at 105 K: a = 5.899 Å, b = 7.935 Å, c = 13.903 Å, α = 97.76°, β = 91.49° and γ = 106.15° (Acta Crystallographica E, 2005; COD 2206260). The relaxed volume is 5.3% smaller. In the measured cell, the relaxed fractional coordinates put every atom but H within 0.18 Å of its measured place, and every H within 0.31 Å. A measured place of H is often rough, above all where it was found with X-rays, which hardly see H and put it too near the atom that it is bonded to."], "notes_on_the_results": {"notes": ["DFT reaches this structure both by itself and after a learned potential has taken the relaxation's first steps. No distortion of lower symmetry was looked for, except any that an order of spins or orbitals brings, so the crystal may be unstable against one.", "Its volume ends 5% smaller than in the measured structure from which it began. The calculation leaves out thermal and zero-point expansion.", "The strongest bonds, judged by their lengths, form separate C₂₈H₂₆N₂Te₂ groups, and the shortest contact between those is H–H at 2.33 Å. Between atoms other than H it is C–N at 3.20 Å.", "No moments survive from a start with parallel spins.", "The band gap is direct, at Γ.", "In our tests on crystals of molecules, so narrow a gap in r²SCAN+rVV10 was typically 25 to 40% narrower than HSE06's, which may itself be too narrow."]}, "run_times": {"relaxation_and_ground_state": ["The learned potential PET-MAD, first guess at the structure, which DFT may not use (58 atoms): 21 s on 4 vCPUs (Intel Xeon).", "r²SCAN+rVV10 single point, 3 runs (58 atoms, 18 k-points): from 6 s to 15 s (spin-polarised) on 16 vCPUs (AMD EPYC), summing to 34 s.", "r²SCAN+rVV10 relaxation, 5 runs (58 atoms): from 10 s (18 k-points, 2 steps) to 37 s (18 k-points, 14 steps) on 16 vCPUs (AMD EPYC), summing to 1.8 min.", "r²SCAN+rVV10 single point with band energies, 2 runs (58 atoms, 18 k-points): 9 s (bands at 7 k-points) and 19 s (bands at 81 k-points) on 16 vCPUs (AMD EPYC).", "r²SCAN+rVV10+SOC single point with band energies (58 atoms, 18 k-points, bands at 12 k-points): 24 s on 16 vCPUs (AMD EPYC).", "Together these used 53 vCPU-minutes."]}}